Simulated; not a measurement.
{"formula": "Mg3Rh3Bi", "space_group": "R-3m", "property": "Bader charges", "method": {"name": "r²SCAN, with Bader's analysis of the density", "program": "our DFT code", "known_error": "In our tests on over 100 crystals, our DFT code's and VASP's mean charges of an element differed by 0.01 e in the median, and by about 0.3 e at most, in perchlorates, where our DFT code's match a calculation with all the electrons."}, "notes": ["A Bader charge is not an oxidation state: in a salt it's usually smaller, and in an alloy it also counts how the atoms share the space.", "Our own script averages the atoms' charges, and gives any maximum of the density on a bond between two like atoms of a non-metal or metalloid to those atoms.", "Electrons between the atoms, as in an electride, count as an atom's unless the density has a maximum there.", "The values leave out spin–orbit coupling."], "values": {"mean_charges_e": {"Mg": 1.57, "Rh": -1.55, "Bi": -0.04}, "mean_basin_volumes_Å3": {"Mg": 6.1, "Rh": 26.8, "Bi": 25.2}}, "structure": {"cell": {"a": 8.907, "c": 5.408}, "sites": [["Mg", "9d", 0.5, 0, 0.5], ["Rh", "9e", 0.5, 0, 0], ["Bi", "3b", 0, 0, 0.5]], "relaxed_in": "r²SCAN", "starting_structure": "a calculated one from the Alexandria database"}, "ground_state": {"method": "r²SCAN", "program": "our DFT code", "energy_above_hull_meV_per_atom": 41, "magnetic_order": "none"}, "run_times": {"this_property": ["Our DFT code, r²SCAN single point with Bader charges (7 atoms, 9×9×9 k-mesh): 15 s on 4 vCPUs (AMD EPYC)."]}}